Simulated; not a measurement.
{"formula": "HgCdS2", "space_group": "Pna2_1", "property": "point defect", "of": {"defect": "N on S's site", "site": ["S", "4a", 0.0821, 0.6237, 0.6261]}, "method": {"name": "HSE06 supercell at one k-point, with the atoms held where r²SCAN+rVV10 left them after a search in PBEsol, and corrected for its size", "program": "VASP 6.6.1, with our DFT code for the band gap and the permittivities, and pydefect 0.10.1 for the correction"}, "notes": ["Charges from +3 to −1 were calculated, in a supercell of 48 atoms whose images lie 9.9 Å apart. There, at one mean-value k-point, away from Γ, VASP relaxed 17 defect structures with PBEsol, and then, with r²SCAN+rVV10, the best at each charge that the defect held. A relaxation stops, often at its first step in the second functional, once it is predicted to gain under 4 meV more in the first or 8 meV in the second, and that gain is counted. One that runs out of steps may have up to 50 meV left. The size correction (after Kumagai and Oba) uses a static permittivity of 12.5 to 13.8 by axis. Of two sites it is on the one that is lowest at a charge of −1, by 0.02 eV in PBEsol. Its other charges were started only there, and on another site its levels may differ.", "Each charge's spin was chosen at a k-point that splits degenerate levels, and in PBEsol unless another came close there, so a higher one may be the true one. Only the nearest neighbours are listed, so longer bonds may be left out.", "The remaining notes are on the crystal's structure and ground state.", "Without spin–orbit coupling, a narrow gap in r²SCAN+rVV10 of a compound of Sb, Te, Hg or Tl can be too wide as well as too narrow."], "caution": "Some of these results are doubtful; see the notes after them.", "values": {"host_band_gap_eV": 1.32, "stable_charges": null, "transition_levels": [{"charges": "+3/-1", "above_valence_band_eV": null, "below_conduction_band_eV": null}]}, "structure": {"cell": {"a": 7.2, "b": 8.304, "c": 6.777}, "sites": [["Hg", "4a", 0.0834, 0.1245, 0], ["Cd", "4a", 0.0838, 0.6245, 0.0002], ["S", "4a", 0.0821, 0.6237, 0.6261], ["S", "4a", 0.0844, 0.1269, 0.6224]], "relaxed_in": "r²SCAN+rVV10", "starting_structure": "a calculated one from the Alexandria database"}, "ground_state": {"method": "r²SCAN+rVV10", "program": "our DFT code", "energy_above_hull_meV_per_atom": 25, "magnetic_order": "none"}, "notes_on_the_results": {"notes": ["VASP then ran HSE06 on four of the defect's structures and on the perfect cell, with the atoms held. Those are the states that were stable in r²SCAN or might become so, and the hybrid hasn't tested any other charge. The valence-band top is the perfect cell's highest level, moved by r²SCAN's step from its k-point to the true top, and the gap of 1.3 eV is HSE06's by our DFT code. These values leave out spin–orbit coupling, which narrows the ground state's gap by 0.03 eV.", "The study in r²SCAN has these doubts. The closed shell at a charge of +1 came out unstable beside a stable open one, from whose structure it wasn't started. So a lower form or spin of it may have been missed, and its energy and levels aren't settled. A charge of 0 may be stable too, since there is only a bound on its energy. The hybrid ran only on its structures, so a level beside a charge of +1 isn't settled here either.", "As the Fermi level rises through the gap, the defect's charge seems to go from +3 to −1. (+3/−1) isn't settled: at a charge of 0, the search for a trapped hole found only one that has at most a quarter of its orbital on any one atom, and whose depth this method can't give. Whatever that state's energy, the charges +1 and −1 cross 0.18 eV above the valence-band top and 1.14 eV below the conduction-band bottom, so the acceptor level is at least that deep. The charge of +3 may not be stable at all, since the state at a charge of 0 may lie lower.", "Counting from the valence-band top, the study from r²SCAN+rVV10's energies, in the same gap, has (+3/+2) at 0.36 eV; (+2/−1) unsettled at 0.38 eV. Not all of that study's levels are settled.", "At a charge of −1, it has 2 Hg at 2.17 Å and 2 Cd at 2.18 Å, where S had 2 Cd at 2.53 Å and 2 Hg at 2.55 Å. At a charge of +3, with two unpaired electrons and 87% of the atoms' spin on one N and one S, it has 1 S at 1.56 Å, 1 Cd at 2.30 Å and 1 Hg at 2.68 Å, where S had 2 Cd at 2.53 Å and 2 Hg at 2.55 Å (of which 1 Hg is now 3.98 Å away and 1 Cd is now 4.56 Å away), and lies 1.7 Å off the site, and one Cd atom has moved 1.2 Å off its site.", "These further numbers aren't settled. By HSE06's own states, at +3, +2, +1 and −1, (+3/−1) lies 0.50 eV above the valence-band top."], "on_the_method": {"known_error": "Only two deep acceptors' levels were checked, which were 0.06 and 0.13 eV deeper than measured."}}, "run_times": {"this_property": ["Our DFT code, r²SCAN single point, 2 runs (16 atoms): 27 s (36 k-points) and 38 s (96 k-points) on 4 vCPUs (AMD EPYC).", "Our DFT code, r²SCAN single point with band energies (16 atoms, 72 k-points, bands at 93 k-points): 34 s on 16 vCPUs (AMD EPYC).", "Our DFT code, r²SCAN single point with band energies (16 atoms, 72 k-points, bands at 4 k-points): 43 s on 4 vCPUs (AMD EPYC).", "Our DFT code, HSE06 single point (16 atoms, 54 k-points): 2.0 min on 32 vCPUs (AMD EPYC).", "Our DFT code, r²SCAN single point with band energies (16 atoms, 54 k-points, bands at 4 k-points): 18 s on 4 vCPUs (AMD EPYC).", "Our DFT code, r²SCAN DFPT Γ-point phonons, permittivity and Born charges with their ground state (16 atoms, 96 k-points, further k-points of its own for the field's response): 5.4 min on 16 vCPUs (AMD EPYC).", "pydefect, finite-size charge corrections, 27 runs: 2 to 3 s each on 4 vCPUs (AMD EPYC), summing to 69 s.", "Its runs, timed or not, include those on the perfect crystal, and the semilocal search for the defect's structures."]}}